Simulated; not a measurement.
{"formula": "PdH2S4O14", "space_group": "P2_1/c", "property": "electronic permittivity and Born charges", "method": {"name": "HSE06 perturbation theory, with the ions held, on the structure from r²SCAN+rVV10, in its magnetic order", "program": "dft", "known_error": "In our tests of HSE06 on 15 magnetic insulators, beside four in which it gave no value or didn't finish, the electronic permittivity was typically 6% from the measured one, and no crystal's mean error was much over 10%, except in two compounds of Eu, whose values were 20 and 51% too high, but no tested crystal was molecular or hydrogen-bonded or was made of layers or chains or had a moment on a 4d or 5d metal."}, "notes": ["The indices and the reflectance, at normal incidence, hold well below the gap and above the vibrations, and the polarisability is by Clausius and Mossotti's relation. A single permittivity is a mean over directions, and the single index and the reflectance follow from the mean electronic permittivity. The principal indices are listed lowest first, and the birefringence is their spread.", "Tensors have x along a and y in the plane of a and b, and a Born tensor is that of the atom at its site's listed position, with a row for each direction of the field. An element's sites are numbered in the structure's order.", "The structure's stability wasn't tested in HSE06.", "The remaining notes are on the crystal's structure and ground state.", "Without a U, the gap in r²SCAN+rVV10 of a compound with moments on an open d shell can be several times too narrow.", "r²SCAN+rVV10 can choose the wrong magnetic order, or give one to a crystal that really has none."], "caution": "The crystal's structure or ground state is in some doubt; see the notes after the results.", "structure": {"cell": {"a": 9.184, "b": 6.803, "c": 9.066, "beta": 116.98}, "sites": [["Pd", "2a", 0, 0, 0], ["H", "4e", 0.4693, 0.2132, 0.5598], ["S", "4e", 0.2035, 0.6818, 0.8843], ["S", "4e", 0.274, 0.1355, 0.6145], ["O", "4e", 0.0686, 0.6873, 0.7188], ["O", "4e", 0.1457, 0.0033, 0.4651], ["O", "4e", 0.1667, 0.2375, 0.1479], ["O", "4e", 0.208, 0.6475, 0.4822], ["O", "4e", 0.3559, 0.2401, 0.0339], ["O", "4e", 0.3595, 0.6226, 0.898], ["O", "4e", 0.3842, 0.0133, 0.7437]], "relaxed_in": "r²SCAN+rVV10", "starting_structure": "a calculated one from the Materials Project"}, "values": {"electronic_permittivity": 2.64, "refractive_index": 1.63, "principal_refractive_indices": [1.609, 1.626, 1.644], "birefringence": 0.035, "reflectance_below_the_gap": 0.057, "electronic_polarisability_Å3_per_formula_unit": 21.3, "electronic_permittivity_tensor": [[2.64, 0, -0.01], [0, 2.7, 0], [-0.01, 0, 2.59]], "born_charges_e": [{"site": "Pd", "mean": 2.54, "tensor": [[2.31, 0.04, 0.16], [-0.39, 2.83, 0.17], [-0.3, -0.26, 2.48]]}, {"site": "H", "mean": 0.94, "tensor": [[1.98, -0.44, 0.37], [-0.09, 0.4, 0.05], [0.23, 0.01, 0.44]]}, {"site": "S1", "mean": 3.84, "tensor": [[3.28, -1.02, -0.49], [0.59, 4.07, 0.42], [0.07, -0.53, 4.18]]}, {"site": "S2", "mean": 3.57, "tensor": [[3.7, -0.17, -0.62], [-0.25, 3.79, 0.94], [0.52, 0.22, 3.21]]}, {"site": "O1", "mean": -1.42, "tensor": [[-0.81, 0.16, -0.09], [-0.13, -0.92, -0.38], [-0.47, -0.19, -2.54]]}, {"site": "O2", "mean": -1.61, "tensor": [[-0.96, 0.12, 0.1], [0.24, -2.16, -1.21], [0.01, -1.06, -1.69]]}, {"site": "O3", "mean": -1.39, "tensor": [[-1.64, -0.88, 0.07], [-1.0, -1.73, 0.09], [-0.06, 0, -0.79]]}, {"site": "O4", "mean": -1.46, "tensor": [[-1.24, -0.88, 0.48], [-0.6, -1.93, 0.76], [0.27, 0.46, -1.22]]}, {"site": "O5", "mean": -1.26, "tensor": [[-2.15, 0.27, 0.28], [0.28, -0.9, -0.11], [-0.01, -0.07, -0.72]]}, {"site": "O6", "mean": -1.43, "tensor": [[-2.41, 0.26, -0.15], [-0.07, -0.97, -0.01], [-0.13, 0.06, -0.9]]}, {"site": "O7", "mean": -1.07, "tensor": [[-0.91, 0.12, -0.03], [0.16, -1.08, 0.14], [-0.28, 0.36, -1.21]]}]}, "ground_state": {"method": "r²SCAN+rVV10", "program": "dft", "energy_above_hull_meV_per_atom": 0, "magnetic_order": "ferromagnetic", "kind_of_order_is_decided_in_this_method": false}, "notes_on_the_results": {"notes": ["Light that passes straight through the layers has indices of 1.616 and 1.644, which differ by 0.028.", "The remaining notes are on the crystal's structure and ground state.", "The magnetic order is undecided, since the lowest states are too close to rank with confidence."]}, "run_times": {"this_property": ["HSE06 single point (42 atoms, 12 k-points, spin-polarised): 38 s on 16 vCPUs (AMD EPYC).", "HSE06 DFPT permittivity and Born charges with their ground state (42 atoms, 12 k-points, further k-points of its own for the field's response, spin-polarised): 15 min on 32 vCPUs (Intel Xeon).", "Together these used 7.9 vCPU-hours."]}}